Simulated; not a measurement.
{"formula": "Na2YInBr6", "space_group": "R3", "property": "spin–orbit splittings at the band edges", "method": {"name": "r²SCAN with spin–orbit coupling", "program": "dft", "known_error": "In our tests on 11 semiconductors with no atom heavier than tellurium, r²SCAN's split-off energies were typically 5% under the measured ones (in Carrier and Wei, arXiv:cond-mat/0403409), while its gaps are usually too narrow, and its spin splittings have had only one test against measurement (Sakano et al., arXiv:1205.3005)."}, "notes": ["The bands, and so the gap, were made self-consistent with spin–orbit coupling, with no atom moved.", "Coordinates of k are in the reciprocal axes of the conventional cell.", "The remaining notes are on the crystal's structure and ground state.", "The gap of a halide in r²SCAN+rVV10 is typically 25 to 35% too narrow, by our tests."], "structure": {"cell": {"a": 7.413, "c": 20.262}, "sites": [["Na", "3a", 0, 0, 0], ["Na", "3a", 0, 0, 0.4826], ["Y", "3a", 0, 0, 0.6745], ["In", "3a", 0, 0, 0.1949], ["Br", "9b", 0.006, 0.3237, 0.7468], ["Br", "9b", 0.0177, 0.6154, 0.2529]], "relaxed_in": "r²SCAN+rVV10", "starting_structure": "a calculated one from the Alexandria database"}, "values": {"r²SCAN_gap_without_the_coupling_eV": 3.49, "r²SCAN_gap_with_the_coupling_eV": 3.43, "valence_top_at": "near k = (0.02, 0.02, 1.5)", "conduction_bottom_at": "near k = (0.38, 0.17, 0.71)", "valence_spin_splitting_meV": 6, "valence_spin_splitting_coefficient_α_eV_Å": 0.08, "conduction_spin_splitting_meV": 74}, "ground_state": {"method": "r²SCAN+rVV10", "program": "dft", "energy_above_hull_meV_per_atom": 32, "magnetic_order": "none"}, "notes_on_the_results": {"notes": ["Without the coupling, neither edge is a threefold level that lies clear of the other bands, so no split-off energy is given.", "Spins at the valence edge: the band's two branches lie 5.6 meV apart. The edge lies 0.035 Å⁻¹ from the zone-boundary point k = (0, 0, 1.5), where time reversal makes them meet, and 1.4 meV higher than the band there. Near that point they part by 2αk, with a linear coefficient α of 0.08 eV Å across [0 0 1] and next to nothing along it. The spins circle round the point at right angles to k, in Rashba's pattern. Their component along any one axis makes up at most 49% of their squared length, with each direction of k weighted by its splitting squared. Rashba's pattern makes up 94% of the spins' squared length, with the same weights.", "Spins at the conduction edge: the band's two branches lie 74 meV apart. The edge lies 0.161 Å⁻¹ from the zone-boundary point k = (0.5, 0, 0.5), where time reversal makes them meet, and 43 meV lower than the band there. The mean of the two branches is lower at the edge too, and without the coupling the edge already lies 0.14 Å⁻¹ from that point. So it has been moved by something besides the splitting, and no linear coefficient describes it. Close to that point the band's branches part by 2αk, with α of 0.47 eV Å roughly along [1 3 0], 0.30 roughly along [3 1 −1], and next to nothing at right angles to both, which doesn't count as the edge's."]}, "run_times": {"this_property": ["r²SCAN single point, 2 runs (10 atoms): 7 s (3×3×3 k-mesh) and 8 s (5×5×5 k-mesh) on 4 vCPUs.", "r²SCAN single point with band energies, 3 runs (10 atoms, 3×3×3 k-mesh): from 8 s (bands at 30 k-points) to 13 s (bands at 57 k-points) on 4 vCPUs (AMD EPYC), summing to 31 s.", "r²SCAN+SOC single point with band energies (10 atoms, 3×3×3 k-mesh, with a search for the band edges over many further k-points): 18 s on 16 vCPUs (Intel Xeon).", "Together these used 7.9 vCPU-minutes."]}}